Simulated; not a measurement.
{"formula": "KCa(NH2)3", "space_group": "P2_1/c", "property": "effective masses", "method": {"name": "r²SCAN without spin–orbit coupling or phonons, as the bare bands' conductivity masses, averaged over each edge's carriers at 300 K", "program": "The DFT code and BoltzTraP2 26.3.1", "known_error": "In our tests against HSE06 with spin–orbit coupling, r²SCAN's mean masses were 8% off for the electrons of 12 semiconductors and 13% off for the holes of nine, which were mostly too light."}, "notes": ["A carrier's mass is the harmonic mean over directions.", "The distance to the next band is the least at one k-point, among the states within 0.1 eV of the edge.", "Coordinates of k are in the reciprocal axes of the conventional cell.", "The remaining notes are on the crystal's structure and ground state.", "The gap in r²SCAN is typically 20 to 30% too narrow, by our tests."], "values": {"electron_mass_mₑ": 0.49, "electron_masses_by_direction_mₑ": {"at 7° from the normal to the ab plane": 0.44, "along b": 0.52, "at 7° from a": 0.53}, "electron_density_of_states_mass_mₑ": 0.48, "effective_density_of_conduction_states_at_300_K_per_cm3": 8.4e+18, "conduction_bottom_at": "Γ", "distance_to_the_next_conduction_band_eV": 0.97, "hole_mass_mₑ": 2.2, "hole_masses_by_direction_mₑ": {"along c": 0.87, "along b": 5.8, "normal to the bc plane": 17}, "hole_density_of_states_mass_mₑ": 3.7, "effective_density_of_valence_states_at_300_K_per_cm3": 1.8e+20, "valence_top_at": "zone-boundary point k = (0.5, 0, 0)", "distance_to_the_next_valence_band_eV": 0.0}, "structure": {"cell": {"a": 6.638, "b": 11.503, "c": 6.643, "beta": 107.51}, "sites": [["K", "4e", 0.2485, 0.088, 0.1132], ["Ca", "4e", 0.3389, 0.7382, 0.5857], ["N", "4e", 0.0917, 0.6644, 0.7643], ["N", "4e", 0.303, 0.5895, 0.3132], ["N", "4e", 0.4011, 0.1711, 0.567], ["H", "4e", 0.0557, 0.5921, 0.8355], ["H", "4e", 0.0462, 0.2106, 0.7732], ["H", "4e", 0.1453, 0.5902, 0.2318], ["H", "4e", 0.2477, 0.1626, 0.5658], ["H", "4e", 0.3457, 0.5088, 0.2773], ["H", "4e", 0.4468, 0.0863, 0.5638]], "relaxed_in": "r²SCAN", "starting_structure": "a calculated one from the Materials Project"}, "ground_state": {"method": "r²SCAN", "program": "dft", "energy_above_hull_meV_per_atom": 0, "magnetic_order": "none"}, "run_times": {"this_property": ["r²SCAN single point with band energies, 5 runs (44 atoms, 18 k-points): from 12 s (bands at 44 k-points) to 34 s (bands at 320 k-points) on 16 vCPUs (AMD EPYC), summing to 2.0 min.", "BoltzTraP2, band interpolation and Boltzmann transport (44 atoms, 6 bands, 450 irreducible k-points): 3 s on 4 vCPUs (AMD EPYC).", "Together these used 33 vCPU-minutes."]}}